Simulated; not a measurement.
{"formula": "Pb3Zr2TiO9", "space_group": "Cm", "property": "surface energy and band edges", "of": {"face": "(1 1 -2)", "terminations": ["PbO, with O at 0.16 Å beneath it as cut", "O, with Zr at 0.35 Å beneath it as cut"]}, "method": {"name": "r²SCAN on a slab", "program": "dft"}, "notes": ["The slab's two sides differ, so its energy and stress are their means, and any pair of numbers is in the order of the terminations.", "The slab is bare and stoichiometric. A learned potential (PET-OMat) chose its cut.", "The values leave out spin–orbit coupling.", "The remaining notes are on the crystal's structure and ground state.", "In a wide-gap oxide of Ti, V, Nb, Ta, Mo or W, the gap in r²SCAN is typically 0 to 15% below the measured edge of absorption, by our tests.", "With spin–orbit coupling a gap in r²SCAN is usually too narrow, so it needn't be nearer the real one than the gap without."], "caution": "Some of these results are doubtful; see the notes after them.", "values": {"mean_surface_energy_J_per_m2": null, "ionisation_energy_eV": null, "electron_affinity_eV": null}, "structure": {"cell": {"a": 5.96, "b": 5.84, "c": 12.179, "beta": 90.65}, "sites": [["Pb", "2a", 0, 0, 0], ["Pb", "2a", 0.0036, 0, 0.3425], ["Pb", "2a", 0.0024, 0, 0.6864], ["Zr", "2a", 0.4472, 0, 0.1843], ["Zr", "2a", 0.4486, 0, 0.5276], ["Ti", "2a", 0.4715, 0, 0.8564], ["O", "2a", 0.3997, 0, 0.0159], ["O", "2a", 0.403, 0, 0.7053], ["O", "2a", 0.4046, 0, 0.3602], ["O", "4b", 0.1586, 0.2517, 0.8633], ["O", "4b", 0.1656, 0.2363, 0.1965], ["O", "4b", 0.1679, 0.2369, 0.5393]], "relaxed_in": "r²SCAN", "starting_structure": "a calculated one from the Materials Project", "slab": {"atoms": 75, "thickness_A": 17.3, "surface_cell": {"a": 4.17, "b": 14.71, "gamma": 90.3}}}, "ground_state": {"method": "r²SCAN", "program": "dft", "energy_above_hull_meV_per_atom": 32, "magnetic_order": "none"}, "notes_on_the_results": {"notes": ["As cut, the slab has an electric field inside, from a polar cut or from charge that passes between its sides, and it wasn't relaxed. Another termination of this face needn't have one. Such a field tilts a slab's levels, and makes its energy depend on its thickness. So its figures are unreliable, and none is given as a value.", "The cut breaks 6.5 Zr–O (2.02 to 2.18 Å), 4.9 Pb–O (2.39 to 2.48 Å) and 1.6 Ti–O (2.38 Å) bonds per nm², besides 8.1 Pb–O (2.76 to 2.99 Å) contacts, for the two new faces together."], "on_the_method": {"known_error": "None applies, since it gives no value."}}, "run_times": {"this_property": ["The learned potential PET-OMat, first guess at the structure, which DFT may not use (15 atoms): 15 s on 4 vCPUs (AMD EPYC).", "The learned potential PET-OMat, screening and relaxations of candidate slabs, 5 runs (at most 128 atoms): from 2.5 min (1 face) to 10 min (12 faces) on 16 vCPUs, summing to 23 min.", "r²SCAN single point, 27 runs: from 12 s (30 atoms, 36 k-points) to 18 min (150 atoms, 35 k-points, cell with vacuum) on 16 vCPUs, summing to 75 min.", "r²SCAN single point, 5 runs: from 20 s (15 atoms, 70 k-points) to 31 s (30 atoms, 32 k-points) on 4 vCPUs (AMD EPYC), summing to 1.9 min.", "r²SCAN relaxation in a fixed cell (45 atoms, 8 k-points, cell with vacuum, 8 steps): 48 s on 16 vCPUs (AMD EPYC).", "r²SCAN single point with band energies (15 atoms, 36 k-points, bands at 1 k-point): 11 s on 4 vCPUs (AMD EPYC).", "HSE06 single point with band energies (15 atoms, 36 k-points, bands at 3 k-points): 28 s on 16 vCPUs (AMD EPYC).", "Together these used 27 vCPU-hours.", "These runs were for 10 cuts of its faces together."]}}